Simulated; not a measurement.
{"formula": "RbLiPbF6", "space_group": "P-31c", "property": "Bader charges", "method": {"name": "r²SCAN, with Bader's analysis of the density", "program": "our DFT code", "known_error": "In our tests on over 100 crystals, our DFT code's and VASP's mean charges of an element differed by 0.01 e in the median, and by about 0.3 e at most, in perchlorates, where our DFT code's match a calculation with all the electrons."}, "notes": ["A Bader charge is not an oxidation state: in a salt it's usually smaller, and in an alloy it also counts how the atoms share the space.", "Our own script averages the atoms' charges, and gives any maximum of the density on a bond between two like atoms of a non-metal or metalloid to those atoms.", "The values leave out spin–orbit coupling.", "The remaining notes are on the crystal's structure and ground state.", "The gap of a halide in r²SCAN is typically 25 to 35% too narrow, by our tests."], "structure": {"cell": {"a": 5.459, "c": 12.276}, "sites": [["Rb", "2b", 0, 0, 0], ["Li", "2c", "1/3", "2/3", 0.25], ["Pb", "2d", "2/3", "1/3", 0.25], ["F", "12i", 0.0042, 0.3803, 0.1562]], "relaxed_in": "r²SCAN", "starting_structure": "a calculated one from the Alexandria database"}, "values": {"mean_charges_e": {"Rb": 0.94, "Li": 0.92, "Pb": 2.48, "F": -0.72}, "mean_basin_volumes_Å3": {"Rb": 27.2, "Li": 3.0, "Pb": 13.2, "F": 17.1}}, "ground_state": {"method": "r²SCAN", "program": "our DFT code", "energy_above_hull_meV_per_atom": 26, "magnetic_order": "none"}, "notes_on_the_results": {"notes": ["The basins leave out 8% of the cell, where the density is under 0.001 electrons per bohr³."]}, "run_times": {"this_property": ["Our DFT code, r²SCAN single point with Bader charges (18 atoms, 147 k-points): 21 s on 4 vCPUs (Intel Xeon)."]}}